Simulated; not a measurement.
{"formula": "Hf3TaNi2", "space_group": "Fmm2", "property": "orbital make-up of the electronic states", "method": {"name": "r²SCAN, with Löwdin's projections of the states", "program": "our DFT code", "known_error": "In our tests on 61 crystals, our DFT code and VASP agreed within 0.05 eV on a centre and 1 point on a share nine times in ten, but another choice of orbitals often changes a share by 10 to 60% of itself, and typically moves a centre by 0.1 eV, or by 0.3 for an early metal's d and 0.7 for a metal's p."}, "notes": ["Our DFT code projects the states on free atoms' orbitals, made orthogonal by Löwdin's method, and our own script averages over energy, so counts and shares are approximate.", "A shell's centre is the mean energy of the middle 80% of its filled states, over all its element's atoms, and its marks are the means around their 10% and 90% points. Its count includes its share of the bonds, so a formally empty shell has one too.", "Energies are from the Fermi level, and states are counted down to −12 eV, or −17 for Hf 5d and Ta 5d. A shell may have gaps between its marks, so its centre is a mean and needn't be a level. Weight in a distant band can pull a mark far out, and the centre too.", "Densities of states are of both spins, and are converged to about 5%, except beside narrow peaks and in dips. Those at the Fermi level are averaged over about 0.1 eV, so beside a steep edge they take in its tail.", "The rest of the states lies in shells that aren't named, such as most elements' outer s, or in no orbital, as between the atoms. Most metals' empty p shells aren't projected on, so their neighbours' counts and shares take in part of that weight.", "These states are calculated without spin–orbit coupling, which would split Hf 5d and Ta 5d."], "structure": {"cell": {"a": 5.097, "b": 9.023, "c": 8.875}, "sites": [["Hf", "4a", 0, 0, 0], ["Hf", "8c", 0, 0.161, 0.3391], ["Ta", "4a", 0, 0, 0.6748], ["Ni", "8b", 0.25, 0.25, 0.0903]], "relaxed_in": "r²SCAN", "starting_structure": "a calculated one from the Open Quantum Materials Database"}, "values": {"filled_shells": {"Hf 5d": {"electrons_per_atom": 3.1, "centre_eV": -1.96, "lower_mark_eV": -4.2, "upper_mark_eV": -0.3}, "Ta 5d": {"electrons_per_atom": 4.0, "centre_eV": -1.76, "lower_mark_eV": -4.0, "upper_mark_eV": -0.4}, "Ni 3d": {"electrons_per_atom": 8.8, "centre_eV": -2.59, "lower_mark_eV": -3.7, "upper_mark_eV": -1.4}}, "states_at_the_fermi_level_per_eV_per_atom": 0.74, "mean_states_per_eV_per_atom_in_ranges_from_the_fermi_level": {"−1.5 to 0 eV": 1.03, "−0.3 to 0 eV": 0.77, "0 to 0.3 eV": 0.94, "0 to 1.5 eV": 0.87}, "shares_at_the_fermi_level_percent": {"Hf 5d": 54, "Ta 5d": 20, "Ni 3d": 12, "the rest": 14}, "states_at_the_fermi_level_per_eV_per_atom_of_its_element": {"Hf 5d": 0.8, "Ta 5d": 0.91, "Ni 3d": 0.27}}, "ground_state": {"method": "r²SCAN", "program": "our DFT code", "energy_above_hull_meV_per_atom": 48, "magnetic_order": "none"}, "notes_on_the_results": {"notes": ["Within 1.5 eV of the Fermi level the density of states, per eV and atom and averaged over about 0.1 eV, is highest (1.47) at −0.60 eV. It stays above half of that from −1.23 to +1.28 eV. Within 1.5 eV of the Fermi level it is lowest (0.55) at −1.35 eV."]}, "run_times": {"this_property": ["Our DFT code, r²SCAN single point with density of states (6 atoms, 9×9×9 k-mesh, 17×17×17 k-mesh for the density of states): 56 s on 16 vCPUs (AMD EPYC)."]}}